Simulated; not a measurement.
{"material": "amorphous HfAl₂O₅", "defect": "Zr in place of Hf", "method": "These results are calculated by density functional theory, in the hybrid HSE06 unless a key names another functional. The film is modelled by 6 periodic cells, with no surface, which were chosen from 8 for a low energy and a wide gap. First the learned potential PET-MAD-S 1.6 quenched them from the melt at about 70 K/ps, with springs to keep hot anions from pairing. r²SCAN then aged each by keeping whichever of over 100 local disturbances lowered it, and r²SCAN+rVV10 relaxed it to zero stress. Plain r²SCAN then relaxed its atoms once more. Each site is a random Hf atom of a cell. The film only relaxes about the defect, and isn't melted or annealed with it, so an impurity that was there during growth may be bonded otherwise. Our plane-wave PAW DFT code relaxed each charge at fixed volume and spin, first in r²SCAN (500 eV) from distorted starts and from the neighbouring charges' structures, and then in HSE06 (450 eV) from the best of those, at the k-point (¼, ¼, ¼), with Γ too for the band edges. Spin–orbit coupling and zero-point motion are left out. Charged cells have Kumagai and Oba's correction, and vertical levels that of Gake et al., both in our own code, with the film's dielectric constants from perturbation theory in r²SCAN, at Γ in one to three of its cells.", "known_error": "In our tests, mostly on vacancies, H and main-group guests in oxides and nitrides, a site's thermodynamic level in HSE06 moved by 0.05 eV in VASP at the same structures (root mean square), by 0.2 in a cell four times as large, and by 0.2 with 60% more starts, which moved a mean of six sites by 0.1. Most hardly moved, and a few by 1 eV or more. Those starts moved HSE06's vertical levels by 0.4 eV, and formation energies in both HSE06 and r²SCAN by 0.2, apart from two sites in Si₃N₄. Where we compared them, HSE06's gaps of such cells lay from about 1.5 eV under measured ones (SiO₂ and AlN) to about 1 over (Nb₂O₅), so whether a level near an edge is in a real film's gap isn't settled.", "check_against_measurements": "In HSE06, eleven vertical levels in amorphous oxides were 0.9 eV from measured absorption, photoemission and detrapping energies (root mean square), which misses our bar of 0.6, though an absorption also has the attraction that these leave out. The error in a change was 1.2 eV, against 2.1 for predicting none. HSE06's thermodynamic levels in two silicate glasses failed against redox potentials in melts: under 80% of pairs were in order, and changes were worse than predicting none. A melt compensates each charge and these cells don't, and the errors follow the defect's charge, by about 1 eV for each unit.", "definitions": "A level is the Fermi level at which two relaxed charges are equal in energy, whatever barrier lies between them. A vertical level keeps the atoms of its first charge, and has no attraction between electron and hole. Each method's edges are its own highest filled and lowest empty levels of the same cell with nothing added. They can be tail states, and they and the film's own traps can lie on the miscoordinated atoms that a fast quench leaves. U is the level at which a charge gains an electron less that at which it loses one. It is given only at sites where every carrier is on or beside the defect, and the spin on the Zr changes in both steps with no bond between anions made or broken, so its mean needn't be the difference of the mean levels. A carrier counts as spread if under about half of it lies in a sphere of 15 atoms' volume. So small a cell can't hold a shallow, hydrogen-like state. A state with no unpaired electron is spin-restricted. Each method has its own state of each charge, which is the lowest that it found, except that one with a spread carrier has to be 0.7 eV lower to count, and one with a carrier trapped elsewhere 0.5 eV. Charges that weren't tried can be lower, as the film itself can trap further carriers. A bond is any contact within 0.45 Å of the covalent radii's sum that no third atom bridges at over 80°. Formation energies have the Fermi level at the method's own valence edge, and exchange atoms with ω-Zr and hcp Hf. They leave out what the glass itself gained, where undoing the defect shows a gain. If the Zr held all the change, its formal valence would be the charge plus 4. An atom's spin or share is that in its Voronoi cell.", "charges_tried": ["+1", "0", "−1"], "site": "2 of 6", "place_angstrom": [3.79, 6.57, 0.07], "bonds_of_the_Hf_that_was_there_in_r2scan": "O at 1.95, O at 1.95, O at 2.07, O at 2.11, O at 2.18, O at 2.48 Å", "the_host_cells_atoms_by_number_of_bonds_in_r2scan": {"Al": {"4": 13, "5": 8, "6": 7}, "Hf": {"6": 6, "7": 7, "8": 1}, "O": {"2": 2, "3": 49, "4": 19}}, "structure_before_relaxing_made_from_the_r2scan_host": {"lattice_angstrom": [[10.732, -0.236, -0.228], [-0.23, 10.615, 0.02], [-0.227, 0.023, 10.949]], "positions_angstrom": {"Al1": [4.7, 9.43, 9.65], "Al2": [2.92, 1.14, 8.83], "Al3": [5.49, 3.4, 0.52], "Al4": [5.31, 6.59, 3.25], "Al5": [2.24, 4.52, 8.93], "Al6": [5.73, 9.26, 7.14], "Al7": [6.22, 8.2, 0.74], "Al8": [2.58, 7.55, 4.81], "Al9": [5.25, 9.54, 4.17], "Al10": [9.05, 7.23, 0.06], "Al11": [7.95, 2.32, 3.15], "Al12": [4.5, 2.11, 3.25], "Al13": [7.86, 7.38, 3.32], "Al14": [5.04, 6.18, 6.59], "Al15": [5.91, 1.43, 9.15], "Al16": [9.43, 2.27, 7.7], "Al17": [-0.6, 1.37, 5.15], "Al18": [4.65, 0.27, 1.13], "Al19": [2.67, 4.89, 3.55], "Al20": [5.08, 3.78, 8.22], "Al21": [10.55, 3.86, 3.59], "Al22": [0.62, 2.43, 10.45], "Al23": [8.09, 4.91, 1.52], "Al24": [1.06, 1.83, 2.57], "Al25": [8.66, 4.99, 9.36], "Al26": [5.43, 4.01, 4.84], "Al27": [6.66, 6.83, 8.88], "Al28": [0.74, 5.28, 6.14], "Hf29": [8.53, -0.19, 9.1], "Hf30": [0.55, 10.45, 7.16], "Hf31": [2.9, 3.01, 6.3], "Hf32": [6.69, 1.67, 5.87], "Hf33": [2.6, 7.97, 8.03], "Hf34": [10.46, 7.96, 4.89], "Hf35": [9.47, 9.7, 1.72], "Hf36": [1.23, 9.52, 10.48], "Hf37": [2.37, 10.08, 3.18], "Hf38": [0.43, 5.35, 0.76], "Hf39": [8.85, 2.06, 0.38], "Hf40": [9.8, 7.6, 8.19], "Hf41": [8.47, 5.2, 6.17], "O42": [7.37, 1.32, 10.04], "O43": [5.61, 3.12, 9.79], "O44": [8.56, 1.0, 2.12], "O45": [9.34, 3.96, -0.15], "O46": [6.26, 10.12, 8.63], "O47": [1.96, 6.53, 0.77], "O48": [9.52, 6.05, 1.44], "O49": [4.96, 7.33, 1.59], "O50": [9.13, 8.64, 3.42], "O51": [10.24, 9.81, 8.72], "O52": [1.07, 6.51, 4.94], "O53": [5.51, 7.72, 10.0], "O54": [2.69, 1.59, 3.19], "O55": [4.2, 3.96, 3.42], "O56": [10.38, 6.22, 6.79], "O57": [1.9, 4.11, 4.96], "O58": [4.45, 4.78, 0.48], "O59": [4.18, 9.16, 7.9], "O60": [0.35, -0.11, 5.1], "O61": [10.02, 4.21, 5.24], "O62": [8.95, 3.92, 7.9], "O63": [4.89, 0.15, 2.99], "O64": [1.16, 4.1, 10.24], "O65": [5.64, 5.45, 8.22], "O66": [8.44, 1.53, 4.71], "O67": [5.61, 9.82, 0.44], "O68": [3.46, 6.46, 3.61], "O69": [-0.24, 8.7, 0.62], "O70": [7.01, 5.95, 2.56], "O71": [1.09, 4.65, 2.64], "O72": [3.33, 3.12, 8.55], "O73": [2.4, 1.25, 7.08], "O74": [1.44, 8.68, 6.45], "O75": [8.18, 8.29, 9.41], "O76": [8.15, 6.2, 7.97], "O77": [7.16, 3.35, 1.19], "O78": [6.3, 2.51, 3.73], "O79": [7.91, 8.2, 1.21], "O80": [7.03, 3.76, 5.82], "O81": [9.57, 8.8, 6.56], "O82": [0.73, 0.12, 2.37], "O83": [0.29, 2.5, 1.15], "O84": [4.73, 2.02, 1.36], "O85": [9.45, 0.06, -0.01], "O86": [5.92, 10.25, 5.67], "O87": [3.42, 6.95, 6.39], "O88": [2.99, 6.09, 9.05], "O89": [5.65, 2.14, 7.56], "O90": [9.93, 6.18, 9.88], "O91": [-0.16, 1.77, 6.82], "O92": [1.49, 4.33, 7.38], "O93": [4.53, 2.18, 5.2], "O94": [6.24, 8.18, 3.67], "O95": [9.89, 1.83, 9.33], "O96": [4.4, 0.63, 9.7], "O97": [8.98, 3.76, 2.75], "O98": [2.82, 10.04, 1.22], "O99": [1.99, 10.06, 8.61], "O100": [8.11, 1.12, 7.39], "O101": [6.15, 7.59, 7.14], "O102": [7.46, 5.95, 10.43], "O103": [1.76, 1.18, 10.21], "O104": [3.13, 8.56, 10.18], "O105": [1.31, 8.53, 3.74], "O106": [0.9, 7.92, 9.18], "O107": [0.13, 2.37, 3.92], "O108": [3.63, 9.02, 4.52], "O109": [5.69, 5.81, 4.9], "O110": [8.69, 6.62, 4.74], "O111": [4.43, 4.34, 6.48], "Zr112": [3.79, 6.57, 0.07]}}, "gap_in_hse06_ev": 5.89, "gap_in_r2scan_ev": 4.81, "levels": [{"charges": "+1/0", "above_valence_edge_in_hse06_ev": 0.45, "below_conduction_edge_in_hse06_ev": 5.44, "above_valence_edge_in_r2scan_ev": 0.09, "notes_on_hse06": ["Here the spin changes on the atoms beside the Zr, and hardly on the Zr itself."]}, {"charges": "0/−1", "above_valence_edge_in_hse06_ev": 5.67, "below_conduction_edge_in_hse06_ev": 0.21, "above_valence_edge_in_r2scan_ev": 4.8, "notes_on_hse06": ["Here a carrier lies mainly on the film's atoms beyond the defect's first neighbours at charge −1, in a trap that the film has anyway or that the defect made."]}], "vertical_levels": [{"from_charge": "+1", "to_charge": "0", "above_valence_edge_in_hse06_ev": 2.09, "below_conduction_edge_in_hse06_ev": 3.8}], "states_in_hse06": [{"charge": "+1", "unpaired_electrons": 1, "carriers": "on or beside the defect", "lowest_of_the_charges_tried_at_fermi_levels": "below 0.45 eV", "formation_energy_in_r2scan_ev": 0.13, "correction_included_in_hse06_ev": 0.05, "bonds_of_the_added_Zr": "O at 1.91, O at 2.04, O at 2.05, O at 2.07, O at 2.20, O at 2.49 Å", "atoms_with_most_spin": [{"atom": "O58", "spin": 0.86, "from_the_added_atom_angstrom": 2.2, "bonds": "Al at 1.80, Zr at 2.20 Å"}], "other_minima": [{"uncorrected_energy_over_this_in_hse06_ev": -0.18, "unpaired_electrons": 1, "carriers": "some trapped elsewhere in the film"}, {"uncorrected_energy_over_this_in_hse06_ev": 0.21, "unpaired_electrons": 1}], "unpaired_electrons_tried_in_either_method": [1], "starts": {"HSE06": 3, "r²SCAN": 9}, "largest_force_ev_per_angstrom": 0.035, "relaxed_positions_of_atoms_that_moved_over_0.15_angstrom": {"Al3": [5.61, 3.27, 0.55], "Zr112": [3.7, 6.71, 0.03]}}, {"charge": "0", "unpaired_electrons": 0, "lowest_of_the_charges_tried_at_fermi_levels": "above 0.45 eV and below 5.67 eV", "formation_energy_in_r2scan_ev": 0.22, "bonds_of_the_added_Zr": "O at 1.94, O at 1.95, O at 2.08, O at 2.12, O at 2.20, O at 2.50 Å", "unpaired_electrons_tried_in_either_method": [0], "starts": {"HSE06": 1, "r²SCAN": 9}, "largest_force_ev_per_angstrom": 0.007}, {"charge": "−1", "unpaired_electrons": 1, "carriers": "some trapped elsewhere in the film", "lowest_of_the_charges_tried_at_fermi_levels": "above 5.67 eV", "formation_energy_in_r2scan_ev": 5.02, "correction_included_in_hse06_ev": 0.21, "bonds_of_the_added_Zr": "O at 1.94, O at 1.95, O at 2.07, O at 2.11, O at 2.21, O at 2.51 Å", "atoms_with_most_spin": [{"atom": "Hf29", "spin": 0.48, "from_the_added_atom_angstrom": 6.2, "bonds": "O at 2.07, O at 2.07, O at 2.08, O at 2.09, O at 2.21, O at 2.61 Å"}, {"atom": "Hf35", "spin": 0.17, "from_the_added_atom_angstrom": 6.4, "bonds": "O at 2.02, O at 2.06, O at 2.06, O at 2.07, O at 2.24, O at 2.24 Å"}], "other_minima": [{"uncorrected_energy_over_this_in_hse06_ev": 0.61, "unpaired_electrons": 1, "carriers": "on or beside the defect"}], "unpaired_electrons_tried_in_either_method": [1], "starts": {"HSE06": 2, "r²SCAN": 7}, "largest_force_ev_per_angstrom": 0.013, "relaxed_positions_of_atoms_that_moved_over_0.15_angstrom": {"Al3": [5.57, 3.33, 0.32], "Al15": [6.19, 1.36, 8.91], "Al16": [9.22, 2.25, 7.75], "Hf29": [8.62, -0.41, 9.53], "Hf32": [6.51, 1.73, 5.82], "Hf38": [0.42, 5.17, 0.79], "O42": [7.38, 1.11, 10.24], "O43": [5.9, 3.05, 9.61], "O47": [2.0, 6.33, 0.76], "O58": [4.53, 4.71, 0.19], "O73": [2.26, 1.34, 7.16], "O75": [8.21, 8.15, 9.47], "O83": [0.39, 2.73, 1.2], "O85": [10.01, 0.36, 0.11], "O89": [5.26, 2.01, 7.46], "O91": [-0.44, 1.63, 6.89], "O100": [7.65, 1.52, 7.54]}}]}